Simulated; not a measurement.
{"material": "amorphous Nb₆₂Ti₂₃Zr₁₅ oxide", "nominal_atomic_percent": {"Nb": 18.73, "O": 69.79, "Ti": 6.95, "Zr": 4.53}, "how_its_cells_were_made": "The learned potential PET-MAD-S 1.6 cooled 6 melts of about 100 atoms (starting temperature 3100 to 3600 K) at 68 to 80 K/ps, with its pressure corrected to DFT's, to 45% of their starting temperature, and then to 300 K in a few ps. VASP, in r²SCAN+rVV10 without spin, then relaxed each glass's atoms and volume at 0 K. Springs kept the hot anions from pairing. So fast a quench leaves more disorder than a real glass has, and the composition may really crystallise or unmix.", "cell": "Number 4 of 6. One cell's values scatter about the glass's.", "atoms_in_the_cell": {"Nb": 20, "O": 72, "Ti": 7, "Zr": 4}, "structure": {"method": "A learned potential's quench, last relaxed in r²SCAN+rVV10 by our DFT code.", "cubic_cell_side_angstrom": 10.997, "positions_angstrom": {"Nb": [[5.05, 10.0, 7.06], [7.48, 5.75, 8.09], [4.06, 4.97, 7.07], [3.61, 2.32, 0.02], [10.27, 5.71, 5.58], [2.66, 7.46, 3.24], [10.26, 9.52, 4.83], [8.85, 2.2, 8.26], [8.67, 9.63, 7.77], [4.62, 4.75, 3.5], [4.86, 1.0, 3.24], [8.64, 5.66, 0.11], [1.72, 7.97, 6.64], [8.11, 0.2, 0.16], [0.62, 1.36, 9.9], [1.47, 3.67, 5.18], [1.56, 5.3, 1.16], [6.47, 8.48, 9.97], [10.62, 8.71, 1.36], [8.16, 1.59, 4.56]], "O": [[0.67, 10.93, 4.15], [6.25, 10.28, 0.04], [8.39, 1.98, 6.31], [1.57, 2.64, 3.66], [1.25, 7.21, 1.98], [2.9, 5.46, 2.77], [1.79, 1.28, 0.47], [4.38, 0.68, 6.83], [5.83, 5.62, 7.11], [3.07, 5.4, 8.71], [3.32, 0.4, 4.01], [1.8, 7.98, 8.56], [0.8, 10.07, 1.71], [0.57, 9.82, 6.29], [3.75, 8.8, 2.5], [2.08, 3.75, 7.1], [9.67, 6.85, 1.02], [1.9, 1.49, 6.11], [10.09, 0.53, 10.47], [0.04, 4.61, 2.12], [10.67, 3.78, 5.8], [2.99, 9.5, 6.59], [7.28, 7.68, 8.3], [2.38, 3.7, 0.96], [10.22, 8.5, 3.32], [7.82, 1.48, 9.63], [3.2, 6.35, 0.24], [6.27, 1.35, 4.45], [10.97, 7.51, 5.75], [2.1, 2.92, 9.54], [6.32, 4.91, 4.4], [5.44, 9.15, 5.38], [8.04, 3.82, 8.05], [9.16, 5.84, 4.13], [10.11, 8.43, 8.21], [9.08, 9.74, 1.07], [5.03, 8.2, 0.43], [6.84, 10.35, 7.38], [1.95, 8.48, 4.56], [8.02, 4.87, 1.88], [4.76, 3.75, 10.92], [6.98, 7.63, 3.36], [4.09, 1.34, 9.57], [1.14, 5.45, 4.71], [1.55, 0.48, 8.65], [10.6, 2.72, 8.79], [4.62, 2.97, 2.95], [5.58, 5.62, 2.07], [9.42, 3.88, 0.12], [0.82, 5.46, 10.34], [8.08, 9.58, 9.64], [8.77, 5.93, 6.74], [4.54, 3.32, 7.68], [7.21, 7.21, 0.13], [9.11, 0.04, 4.23], [0.37, 8.21, 10.65], [3.62, 4.34, 5.21], [5.61, 10.28, 2.76], [6.99, 5.13, 9.93], [10.44, 1.86, 1.9], [8.75, 3.03, 3.61], [2.98, 6.68, 6.44], [4.41, 6.94, 4.08], [8.79, 9.06, 5.91], [5.06, 6.94, 9.43], [9.29, 6.17, 9.35], [3.12, 9.74, 10.97], [4.78, 9.24, 8.8], [4.29, 0.96, 1.33], [7.67, 1.22, 1.52], [0.46, 5.88, 7.72], [9.48, 0.24, 7.76]], "Ti": [[4.58, 9.89, 0.99], [9.62, 3.5, 1.92], [5.45, 8.5, 3.72], [10.91, 7.19, 9.18], [2.0, 10.82, 5.48], [1.43, 4.64, 8.74], [7.44, 5.85, 3.33]], "Zr": [[5.23, 5.73, 0.05], [1.07, 1.01, 2.42], [3.05, 1.9, 7.84], [3.3, 8.0, 9.98]]}}, "density": {"method": "The volume that VASP's r²SCAN+rVV10 gave after the learned potential's quench.", "known_error": "It was 4% from the measured density (root mean square) in 45 oxide glasses and dense films.", "g_per_cm3": 4.63}, "thermal_conductivity": {"method": "Calculated by the harmonic theory of Allen and Feldman, in r²SCAN+rVV10 without spin, by our plane-wave PAW DFT code. That relaxed the cell's atoms again at its volume, to 0.003 eV/Å, and found its force constants by perturbation theory, at 500 eV and Γ. They were interpolated to 4×4×4 wavevectors, with the long-ranged forces of the Born charges. A mode's diffusivity sums its couplings to the others by the heat flux, and we gave that sum's delta function a Gaussian's standard deviation of 1.1 meV, which is four spacings of the lower half of the modes. The modes have Bose–Einstein statistics, and the structure is frozen at every temperature. Anharmonicity, the long free paths of sound waves, any electrons' heat and a film's interfaces are left out.", "known_error": "It usually reads low, and it failed its check on films. For about 55 bulk oxide glasses at room temperature, it gave a median 0.8 of the measured value, and 0.65 to 1.1 for eight in ten. About a quarter of those were measured as diffusivities, which we multiplied by our own heat capacities. For 19 oxide and nitride films the median was 0.8 too, but that range was 0.5 to 1.6, and it predicted the changes between one laboratory's films no better than assuming none. In–Zn and In–Ga–Zn oxides read 0.45 to 0.75, and no oxide of Hf or Zr could be checked. Other temperatures are nearly unchecked, and the cold values can be much lower still, as Si₃N₄'s was at 100 K.", "cautions": ["Some of these results are doubtful; see the notes after them."], "at_300_k_w_per_m_k": 0.878, "along_x_y_and_z_at_300_k_w_per_m_k": [0.854, 0.866, 0.914], "by_temperature_w_per_m_k": {"100 K": 0.438, "150 K": 0.607, "200 K": 0.727, "250 K": 0.814, "300 K": 0.878, "400 K": 0.961, "500 K": 1.01, "600 K": 1.04}, "notes_on_the_results": {"cautions": ["In this cell, some interpolated modes away from Γ are imaginary, and are left out."]}}, "dielectric_response": {"method": "Perturbation theory in r²SCAN+rVV10 by our DFT code, on a shifted 2×2×2 mesh, with the ions' part from the harmonic modes at Γ. One soft mode can dominate that part in a cell.", "known_error": "These weren't themselves checked against measurements. In 356 oxide cells both constants were a median 2% above those of a method in VASP, whose static constant erred by about 25% against measured oxides. That one was 1.6 to 1.8 times too high for five of nine films with much La or Zr, and only 0.4 to 0.6 of the four highest measured constants, those of Nb₂O₅, SrTa₂O₆, LaLuO₃ and a bismuth borate.", "electronic_dielectric_constant": 4.97, "static_dielectric_constant": 26.6, "mean_born_charges_e": {"Nb": 6.39, "O": -2.58, "Ti": 5.16, "Zr": 5.52}}, "run_times": ["r²SCAN+rVV10 relaxation, perturbation theory with a field and Allen–Feldman sums in our DFT code (103 atoms): 620 s on 16 vCPUs (AMD EPYC)."]}